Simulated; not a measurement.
{"material": "amorphous SiO₂/largely crystalline HfO₂ with an oxide layer of 50% C and 50% Dy", "family": "dipole layers between amorphous silica and largely crystalline hafnia", "design": {"dopant": "Dy", "codopant": "C", "share": 50}, "added_cations_1e14_per_cm2": {"C": 3.63, "Dy": 3.63}, "method": "Learned potentials made this structure. NEP89 quenched the two films, and PET-MAD relaxed them, and then, with every mass set to 25 u, melted the middle of the stack at 5000 K, held it at 3200 K for 4.5 ps, cooled it to 1400 K in 9 ps and then to 100 K, and relaxed it. r²SCAN in our DFT code at 500 eV (PAW, Γ point, dipole correction) then relaxed it for up to 12 steps, towards 0.12 eV/Å. Atoms tagged 0 stayed where the potentials put them, and those tagged 2 moved as one body. The undoped stacks' and crystalline oxides' values were calculated beforehand in our DFT code, with the same PAW files. A threshold shift is the vacuum step of a blank, which is the same stack with a layer of HfO₂, less this stack's. The learned potential is poor for open 4f shells, so it melted Y in place of Dy, and only the DFT relaxation tells the two apart. There Dy is trivalent, with its 4f electrons held in the core, so their levels are left out of the gap. In trials with C alone, no chain of bonds joined the silica to the hafnia in 12 of 16 cells. The shift of such a cell is that of two separate faces with the oxide between them, and not of a bonded gate stack. About half of the carbon was free CO₂.", "check_against_measurements": "This method missed its check: for six elements, differences between mean shifts were 0.32 V off, where 0.25 was allowed and predicting no change gives 0.44. That supports a large change's direction, and not its size. The other quantities are unchecked. No measured shift was compared for C. Measured with Dy alone, in other stacks: about −0.25 V from a 1 nm cap, of which an unknown share reached the interface (Van Elshocht et al., Journal of Vacuum Science and Technology B 27, 209, 2009).", "limits": "There is no silicon channel, gate metal or fixed charge, and the layer was put at the interface by hand. The potentials have no explicit long-range electrostatics. PET-MAD's energies favour large dipoles more than r²SCAN's do, so it probably exaggerates differences between layers. The slab's free faces can set its gap. The melt's height is fixed by an assumed volume for each oxide, which the added thickness mostly repeats.", "note": "This is one small glass. Its step scatters from glass to glass by 0.6 to 1.2 V, depending on the layer, so only the mean of many is a prediction. A state's shares are as our DFT code divides it among the atoms, and another division would give other shares.", "caution": "Some of these results are doubtful; see the notes after them.", "zero_of_the_shifts": "The blank only adds HfO₂ to HfO₂, which should shift nothing, yet its vacuum step lies 0.26 ± 0.05 V from that of the stack with no layer, for an unknown cause. So the zero of these shifts is unsure by about that much, and those from the blank were mostly more negative than the measured ones.", "threshold_shift_of_all_cells_V": {"mean": -0.302, "standard_error": 0.087, "cells": 124, "mean_from_the_stack_with_no_layer": -0.033}, "r2SCAN": {"vacuum_step_hafnia_less_silica_eV": -2.213, "slab_gap_eV": 3.949, "highest_filled_state_shares": {"O": 0.96, "Si": 0.02, "Hf": 0.0, "C": 0.0, "Dy": 0.02}, "lowest_empty_state_shares": {"O": 0.39, "Si": 0.0, "Hf": 0.61, "C": 0.0, "Dy": 0.0}, "threshold_shift_V": 0.307, "largest_force_left_eV_per_angstrom": 0.247, "dopants": {"C": {"effective_coordination_number": 2.73, "oxygen_bond_angstrom": 1.25, "share_of_its_oxygens_on_Si": 0.0, "share_of_its_oxygens_on_Hf": 0.55}, "Dy": {"effective_coordination_number": 4.64, "oxygen_bond_angstrom": 2.219, "share_of_its_oxygens_on_Si": 0.75, "share_of_its_oxygens_on_Hf": 0.12}}, "Si_O_Si_bridges": 41, "oxygens_on_one_Si": 14, "O_O_bonds": 0}, "structure_from_the_learned_potentials": {"cell_angstrom": [10.5, 10.5, 30.0], "elements": "O O O O O Si O Si O O O O Si O Si O Si O Si O O O O Si O Si Si Si O Si O O O Si O Si Si O Si Si O O Si O O Si O Si O O O O O O O Si Si O O O O Si O O O O O O Si O O Si O Hf O O O O Hf Hf O O Hf O O Hf O O Hf O Hf O O O O O Hf O Hf O O O O O O O Hf O O O Hf Hf Hf O O Hf O Hf Hf O O O Hf Hf Hf O O O O O O Hf Hf Hf O O Hf O O O O O O Hf C Dy C O O O O Dy O O O O O O O C C O Dy Dy O O", "tags": "0001011101010110011000000001011011100000001011011100110001011111101111011222212112112211212122221211222212212112211212122211112221121112111112121111111111111111111111", "positions_angstrom": [[1.98, 3.914, 7.992], [7.871, 2.614, 8.109], [5.545, 5.747, 6.613], [5.305, 8.083, 10.582], [4.013, 0.08, 6.033], [3.5, 1.086, 11.363], [3.639, 4.239, 11.053], [8.851, 4.743, 11.863], [9.98, 6.447, 5.232], [7.819, 3.775, 12.727], [4.756, 4.007, 8.381], [4.289, 1.917, 10.19], [0.583, 4.335, 8.721], [6.972, 9.928, 9.877], [3.97, 8.722, 11.255], [0.914, 9.46, 8.971], [7.845, 2.907, 6.494], [8.7, 4.059, 10.388], [2.222, 10.192, 9.457], [8.814, 4.104, 5.973], [8.344, 1.584, 5.659], [6.611, 7.559, 8.291], [1.002, 4.284, 5.578], [5.262, 9.753, 6.649], [1.362, 9.98, 6.457], [8.335, 0.04, 6.181], [10.143, 5.045, 6.072], [3.676, 3.569, 12.638], [5.351, 8.254, 6.026], [3.6, 7.124, 18.057], [0.258, 1.301, 15.757], [2.798, 0.661, 8.285], [8.376, 6.273, 11.755], [7.659, 0.356, 11.068], [6.135, 3.654, 10.612], [9.176, 7.733, 5.87], [5.084, 4.227, 6.812], [10.095, 8.07, 7.167], [2.203, 3.553, 6.403], [0.196, 9.522, 7.522], [6.27, 3.27, 6.244], [4.989, 9.603, 8.236], [6.516, 3.052, 12.102], [9.394, 0.018, 7.436], [6.677, 1.432, 11.888], [4.677, 3.488, 9.929], [2.123, 1.965, 6.098], [0.715, 6.993, 17.585], [3.199, 2.018, 12.622], [0.591, 7.931, 12.327], [6.756, 10.362, 6.521], [8.835, 9.25, 5.252], [10.412, 5.749, 16.893], [4.28, 10.225, 11.812], [10.26, 2.956, 8.894], [2.582, 0.539, 6.686], [6.294, 7.138, 6.743], [3.032, 8.883, 9.954], [7.734, 7.048, 6.062], [0.548, 8.438, 16.93], [5.245, 3.489, 13.048], [1.808, 8.099, 13.424], [3.175, 7.819, 12.375], [10.335, 4.695, 12.612], [2.068, 0.643, 10.748], [10.331, 5.324, 7.674], [8.672, 1.368, 10.293], [0.92, 5.166, 10.021], [8.789, 2.736, 9.454], [5.446, 7.466, 21.204], [3.7, 4.014, 5.995], [6.012, 8.78, 9.252], [9.364, 0.827, 18.321], [1.847, 7.349, 23.241], [5.344, 0.666, 24.768], [0.096, 0.98, 22.942], [5.343, 3.473, 24.706], [10.009, 3.334, 16.22], [8.847, 2.099, 23.236], [7.475, 1.077, 17.669], [7.531, 3.172, 18.393], [1.844, 0.666, 24.763], [6.93, 9.806, 20.761], [8.588, 4.829, 20.296], [5.348, 8.726, 24.714], [5.347, 7.35, 23.245], [9.018, 10.002, 20.787], [7.054, 0.996, 19.738], [3.597, 10.015, 24.34], [3.841, 6.387, 19.516], [0.098, 10.017, 24.338], [1.902, 9.403, 14.308], [3.596, 0.981, 22.948], [8.847, 5.914, 24.766], [5.342, 5.913, 24.768], [7.1, 8.758, 22.763], [0.058, 8.411, 20.578], [0.096, 6.233, 22.946], [7.089, 3.072, 20.424], [1.899, 7.744, 21.19], [1.845, 5.913, 24.762], [3.596, 6.233, 22.946], [1.843, 3.473, 24.701], [7.096, 6.234, 22.953], [7.962, 5.11, 16.025], [3.59, 3.503, 22.751], [0.094, 4.762, 24.33], [8.794, 7.364, 21.182], [0.096, 8.753, 22.76], [0.99, 9.996, 19.871], [8.959, 4.556, 17.908], [3.592, 4.763, 24.332], [5.345, 2.099, 23.239], [3.626, 3.309, 19.506], [1.644, 6.689, 14.202], [7.098, 10.016, 24.344], [5.309, 2.242, 21.173], [1.845, 2.098, 23.232], [7.204, 6.43, 20.322], [1.849, 8.724, 24.71], [8.845, 3.475, 24.704], [0.091, 3.504, 22.747], [3.73, 8.38, 20.568], [3.576, 1.488, 20.259], [0.008, 4.203, 20.773], [10.411, 3.457, 18.992], [7.094, 3.507, 22.753], [7.096, 0.984, 22.954], [8.848, 8.725, 24.718], [0.179, 7.007, 19.13], [3.33, 8.631, 18.605], [7.094, 4.764, 24.337], [10.208, 0.998, 20.018], [3.74, 4.741, 20.727], [1.784, 4.967, 20.957], [8.851, 0.667, 24.765], [6.773, 7.847, 17.378], [4.745, 10.152, 20.608], [5.934, 4.814, 20.54], [7.723, 6.246, 18.357], [8.995, 2.379, 21.123], [3.605, 8.757, 22.758], [2.291, 6.504, 17.363], [8.847, 7.352, 23.246], [8.263, 6.157, 15.393], [8.959, 7.95, 12.806], [9.78, 2.069, 15.996], [1.724, 1.908, 21.03], [8.561, 1.672, 15.991], [6.91, 8.386, 19.4], [6.196, 9.176, 14.057], [0.583, 4.931, 14.773], [9.172, 6.199, 14.488], [2.576, 4.403, 13.424], [3.195, 0.896, 18.324], [6.15, 0.897, 14.711], [8.34, 9.843, 12.087], [5.277, 1.353, 17.645], [7.04, 9.742, 17.073], [6.167, 10.293, 14.384], [4.142, 0.849, 17.388], [4.951, 7.139, 17.179], [1.631, 10.123, 16.292], [1.68, 5.764, 11.797], [7.668, 7.294, 15.61], [3.808, 0.303, 16.301]]}, "structure_after_r2SCAN": {"cell_angstrom": [10.5, 10.5, 30.0], "elements": "O O O O O Si O Si O O O O Si O Si O Si O Si O O O O Si O Si Si Si O Si O O O Si O Si Si O Si Si O O Si O O Si O Si O O O O O O O Si Si O O O O Si O O O O O O Si O O Si O Hf O O O O Hf Hf O O Hf O O Hf O O Hf O Hf O O O O O Hf O Hf O O O O O O O Hf O O O Hf Hf Hf O O Hf O Hf Hf O O O Hf Hf Hf O O O O O O Hf Hf Hf O O Hf O O O O O O Hf C Dy C O O O O Dy O O O O O O O C C O Dy Dy O O", "tags": "0001011101010110011000000001011011100000001011011100110001011111101111011222212112112211212122221211222212212112211212122211112221121112111112121111111111111111111111", "positions_angstrom": [[1.98, 3.914, 7.992], [7.871, 2.614, 8.109], [5.545, 5.747, 6.613], [5.369, 8.11, 10.552], [4.013, 0.08, 6.033], [3.517, 1.123, 11.325], [3.698, 4.285, 11.037], [8.928, 4.795, 11.821], [9.98, 6.447, 5.232], [7.886, 3.837, 12.692], [4.756, 4.007, 8.381], [4.297, 1.956, 10.157], [0.583, 4.335, 8.721], [6.987, 9.982, 9.857], [4.051, 8.768, 11.211], [0.914, 9.46, 8.971], [7.845, 2.907, 6.494], [8.729, 4.117, 10.351], [2.227, 10.192, 9.457], [8.814, 4.104, 5.973], [8.344, 1.584, 5.659], [6.611, 7.559, 8.291], [1.002, 4.284, 5.578], [5.262, 9.753, 6.649], [1.362, 9.98, 6.457], [8.335, 0.04, 6.181], [10.143, 5.045, 6.072], [3.749, 3.615, 12.611], [5.351, 8.254, 6.026], [3.818, 7.338, 17.803], [0.269, 1.406, 15.322], [2.798, 0.661, 8.285], [8.465, 6.329, 11.732], [7.649, 0.402, 11.069], [6.178, 3.675, 10.599], [9.176, 7.733, 5.87], [5.084, 4.227, 6.812], [10.095, 8.07, 7.167], [2.203, 3.553, 6.403], [0.196, 9.522, 7.522], [6.27, 3.27, 6.244], [4.989, 9.603, 8.236], [6.575, 3.104, 12.094], [9.394, 0.018, 7.436], [6.69, 1.477, 11.923], [4.719, 3.511, 9.918], [2.123, 1.965, 6.098], [0.931, 7.179, 17.311], [3.261, 2.069, 12.589], [0.789, 7.967, 12.178], [6.756, 10.362, 6.521], [8.835, 9.25, 5.252], [10.673, 5.824, 16.777], [4.331, 10.28, 11.737], [10.26, 2.956, 8.894], [2.582, 0.539, 6.686], [6.294, 7.138, 6.743], [3.048, 8.888, 9.954], [7.734, 7.048, 6.062], [0.673, 8.539, 16.523], [5.308, 3.553, 13.044], [1.969, 8.169, 13.32], [3.342, 7.837, 12.346], [10.422, 4.749, 12.56], [2.079, 0.655, 10.745], [10.331, 5.324, 7.674], [8.663, 1.424, 10.315], [0.934, 5.182, 10.006], [8.786, 2.768, 9.447], [5.849, 7.832, 20.871], [3.7, 4.014, 5.995], [6.05, 8.81, 9.227], [9.348, 0.729, 17.733], [2.176, 7.641, 22.926], [5.673, 0.958, 24.454], [0.425, 1.271, 22.628], [5.672, 3.765, 24.392], [10.189, 3.424, 16.007], [9.176, 2.391, 22.921], [7.48, 1.248, 17.225], [7.694, 3.328, 18.056], [2.173, 0.958, 24.449], [7.169, 9.943, 20.411], [9.038, 5.019, 19.806], [5.677, 9.018, 24.4], [5.676, 7.642, 22.93], [9.194, 10.19, 20.459], [7.32, 1.181, 19.382], [3.926, 10.306, 24.025], [4.152, 6.639, 19.271], [0.427, 10.308, 24.024], [2.046, 9.536, 14.107], [3.925, 1.272, 22.634], [9.176, 6.206, 24.451], [5.671, 6.204, 24.454], [7.429, 9.05, 22.449], [0.337, 8.742, 20.268], [0.425, 6.524, 22.632], [7.356, 3.261, 20.095], [2.194, 8.087, 20.874], [2.174, 6.204, 24.447], [3.925, 6.525, 22.631], [2.172, 3.765, 24.386], [7.425, 6.526, 22.638], [8.243, 5.255, 15.692], [3.919, 3.794, 22.436], [0.423, 5.054, 24.016], [9.101, 7.601, 20.864], [0.425, 9.045, 22.446], [1.076, 10.365, 19.421], [9.137, 4.687, 17.588], [3.921, 5.055, 24.018], [5.674, 2.39, 22.925], [3.999, 3.583, 19.065], [1.801, 6.791, 14.13], [7.426, 10.308, 24.03], [5.584, 2.534, 20.832], [2.174, 2.39, 22.918], [7.587, 6.652, 19.942], [2.178, 9.016, 24.395], [9.174, 3.766, 24.39], [0.42, 3.796, 22.433], [4.04, 8.626, 20.271], [3.872, 1.752, 19.809], [0.421, 4.202, 20.375], [10.644, 3.249, 18.681], [7.423, 3.799, 22.439], [7.425, 1.276, 22.64], [9.177, 9.017, 24.403], [0.448, 7.365, 18.845], [3.556, 8.855, 18.325], [7.423, 5.056, 24.023], [10.135, 1.202, 19.389], [4.079, 4.912, 20.39], [2.097, 5.156, 20.502], [9.18, 0.959, 24.451], [6.949, 8.014, 16.993], [4.981, 10.421, 20.24], [6.298, 5.072, 20.21], [7.952, 6.409, 17.963], [9.238, 2.573, 20.81], [3.934, 9.048, 22.444], [2.508, 6.698, 17.151], [9.176, 7.644, 22.931], [8.496, 6.344, 15.102], [9.171, 8.042, 12.645], [9.854, 2.213, 15.644], [2.172, 2.308, 20.762], [8.609, 1.925, 15.609], [7.244, 8.568, 18.988], [5.783, 9.695, 14.082], [0.776, 4.999, 14.636], [9.535, 6.505, 14.389], [2.652, 4.46, 13.387], [3.059, 1.136, 17.97], [6.2, 1.332, 14.882], [8.343, 9.896, 12.085], [5.219, 1.39, 17.662], [7.063, 9.912, 16.668], [5.979, 10.758, 14.482], [4.101, 0.976, 17.182], [5.142, 7.305, 16.892], [1.669, 10.325, 16.028], [1.802, 5.827, 11.71], [7.716, 7.383, 15.184], [3.916, 0.432, 16.07]]}, "notes_on_the_results": {"known_limit": "Where our DFT code holds a lanthanide's 4f shell in the core, it uses pslibrary's PAW files with an added f projector. That projector was set by agreement with VASP, so a repeat in VASP isn't wholly independent. "}, "run_times": ["melt and quench of 2 cells with the learned potential PET-MAD, 64 runs (166 atoms): 3,417 to 6,874 s each on 4 vCPUs (AMD EPYC, Intel Xeon).", "r²SCAN relaxation in our DFT code, 124 runs (166 atoms): 164 to 922 s each on 16 vCPUs (AMD EPYC, Intel Xeon).", "HSE06 single point in our DFT code, 4 runs (166 atoms): 474 to 797 s each on 16 vCPUs (AMD EPYC, Intel Xeon)."]}